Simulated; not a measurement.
{"formula": "GaAl4P5", "space_group": "Imm2", "property": "self-trapping of a carrier as a small polaron", "of": {"carrier": "hole"}, "method": {"name": "r²SCAN supercell at one k-point, searched from several distortions in PBEsol, with the carrier's self-interaction avoided by taking its energy from an orbital of the distorted, neutral cell and its forces from a run with a twentieth of it", "program": "VASP 6.6.1, with our DFT code for the permittivities", "known_error": "In 34 cases in oxides and halides, of which only three were free holes, it agreed with measurement on whether a carrier traps itself."}, "notes": ["A starting distortion around a single atom was calculated for P, and for no other element.", "Only a few of the crystal's bonds and sites were distorted, so a trap elsewhere isn't ruled out.", "The remaining notes are on the crystal's structure and ground state.", "The gap in r²SCAN is typically 20 to 30% too narrow, by our tests."], "structure": {"cell": {"a": 3.873, "b": 19.354, "c": 5.471}, "sites": [["Ga", "2a", 0, 0, 0], ["Al", "4d", 0, 0.1998, 0.0002], ["Al", "4d", 0, 0.4002, 0], ["P", "2b", 0, 0.5, 0.7497], ["P", "4d", 0, 0.0999, 0.7497], ["P", "4d", 0, 0.3, 0.7502]], "relaxed_in": "r²SCAN", "starting_structure": "a guess, made by putting other elements into another crystal's structure, and relaxing or resizing it with learned potentials"}, "values": {"trapping_energy_eV": 0.0}, "ground_state": {"method": "r²SCAN", "program": "our DFT code", "energy_above_hull_meV_per_atom": 2, "magnetic_order": "none"}, "notes_on_the_results": {"notes": ["The supercell has 50 atoms, and its images lie 9.5 Å apart. In that cell, at one mean-value k-point, away from Γ, VASP relaxed three starting distortions with PBEsol, in which none bound the hole, and then the likeliest of them with r²SCAN. In r²SCAN, at that k-point, the undistorted cell's highest filled orbital is 84% on P, 9% on Ga and 7% on Al, counting only what lies within spheres about the atoms.", "No self-trapped hole was found. From the likeliest starting structure it spread too far to count as localised in both functionals, even when the forces that it exerts on the atoms were artificially increased. So the trapping energy is given as 0. A large polaron, wider than the cell, isn't ruled out."]}, "run_times": {"this_property": ["Our DFT code, r²SCAN single point (10 atoms, 48 k-points): 7 s on 4 vCPUs (AMD EPYC).", "Our DFT code, r²SCAN DFPT Γ-point phonons, permittivity and Born charges with their ground state (10 atoms, 80 k-points, further k-points of its own for the field's response): 35 s on 16 vCPUs (AMD EPYC)."]}}